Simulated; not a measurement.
{"formula": "KTl", "space_group": "Cmce", "property": "band gap", "method": {"name": "HSE06, without phonons or spin–orbit coupling, but for the values that name the coupling", "program": "dft", "known_error": "In our tests on 27 semiconductors to which it gave under 1 eV, HSE06 missed the measured gap by 0.2 eV on average."}, "notes": ["HSE06's band edges were sought on its k-mesh, at points where the ground state's bands lie at or near their edges, and where its own levels pointed to a narrower gap. So a place that symmetry doesn't fix is usually taken from those bands, and is only rough.", "The change that spin–orbit coupling makes to the gap is from HSE06 made self-consistent with it.", "In our tests on 16 gaps under 4 eV, HSE06 with the coupling was 0.2 eV narrower than measured on average, and it can be 1 eV narrower in an ionic crystal.", "Coordinates of k are in the reciprocal axes of the conventional cell."], "caution": "The crystal's structure or ground state is in some doubt; see the notes after the results.", "structure": {"cell": {"a": 15.641, "b": 15.349, "c": 8.014}, "sites": [["K", "8d", 0.1806, 0, 0], ["K", "8e", 0.25, 0.2243, 0.25], ["K", "8f", 0, 0.1993, 0.9259], ["Tl", "8f", 0, 0.0366, 0.28], ["Tl", "16g", 0.1133, 0.107, 0.5623]], "relaxed_in": "r²SCAN", "starting_structure": "a calculated one from the Materials Project"}, "values": {"band_gap_eV": 0.38, "gap_type": "indirect", "valence_top_at": "near k = (0, 0.32, 0.03)", "conduction_bottom_at": "zone-boundary point k = (0.5, 0.5, 0.5)", "least_direct_gap_eV": 0.48, "least_direct_gap_at": "near k = (0, 0.16, 0)", "band_gap_with_spin_orbit_eV": 0.29, "gap_type_with_spin_orbit": "direct, or nearly so", "least_direct_gap_with_spin_orbit_eV": 0.29}, "ground_state": {"method": "r²SCAN", "program": "dft", "energy_above_hull_meV_per_atom": 0, "band_gap_eV": 0.33, "band_gap_with_spin_orbit_eV": 0.23, "magnetic_order": "none"}, "notes_on_the_results": {"notes": ["The coupling changes the ground state's gap by at most a third, and on average narrows its direct gaps by under a third of the least one, so the bands are taken not to be inverted by it.", "The remaining notes are on the crystal's structure and ground state.", "The ground state's band edges weren't searched for again with spin–orbit coupling, so its gap with that may be too wide."]}, "run_times": {"this_property": ["HSE06 single point with band energies, 2 runs (24 atoms): 38 s (8 k-points, bands at 5 k-points) and 47 s (3×3×3 k-mesh, bands at 8 k-points) on 32 vCPUs (AMD EPYC).", "HSE06+SOC single point with band energies, 3 runs (24 atoms, 3×3×3 k-mesh): from 6.3 min (bands at 3 k-points) to 6.7 min (bands at 5 k-points) on 32 vCPUs (AMD EPYC), summing to 19 min.", "Together these used 11 vCPU-hours."]}}